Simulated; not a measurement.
{"material": "amorphous SiO₂/largely crystalline HfO₂ with an oxide layer of Pr, at 10.9×10¹⁴ cations/cm²", "family": "thinner and thicker dipole layers between amorphous silica and largely crystalline hafnia", "design": {"dopant": "Pr", "codopant": null, "share": 50, "cations": 12}, "added_cations_1e14_per_cm2": {"Pr": 10.88}, "method": "Learned potentials made this structure. NEP89 quenched the two films, and PET-MAD relaxed them, and then, with every mass set to 25 u, melted the middle of the stack at 5000 K, held it at 3200 K for 4.5 ps, cooled it to 1400 K in 9 ps and then to 100 K, and relaxed it. r²SCAN in our DFT code at 500 eV (PAW, Γ point, dipole correction) then relaxed it for up to 12 steps, towards 0.12 eV/Å. Atoms tagged 0 stayed where the potentials put them, and those tagged 2 moved as one body. The undoped stacks' and crystalline oxides' values were calculated beforehand in our DFT code, with the same PAW files. A threshold shift is the vacuum step of a blank, which is the same stack with a layer of HfO₂, less this stack's. The learned potential is poor for open 4f shells, so it melted La in place of Pr, and only the DFT relaxation tells the two apart. There Pr is trivalent, with its 4f electrons held in the core, so their levels are left out of the gap. The blank's layer has as many cations as this one. What HSE06 adds to the blank is taken from a blank with eight. No cell was tested for whether bonds still join the silica to the hafnia.", "check_against_measurements": "At this dose the method failed its check. With La, Al and Y, mean shifts from the blank were 0.37 V off, where predicting no shift gives 0.29, though the three came out in the measured order. From the stack with no layer, which wasn't the check's zero, they were 0.20 V off. The measured values were interpolated or scaled from other doses, and the other elements and quantities are unchecked at this one. No measured shift was compared for Pr.", "limits": "There is no silicon channel, gate metal or fixed charge, and the layer was put at the interface by hand. The potentials have no explicit long-range electrostatics. PET-MAD's energies favour large dipoles more than r²SCAN's do, so it probably exaggerates differences between layers. The slab's free faces can set its gap. The melt's height is fixed by an assumed volume for each oxide, which the added thickness mostly repeats.", "note": "This is one small glass. Its step scatters from glass to glass by 0.6 to 1.2 V, depending on the layer, so only the mean of many is a prediction. A state's shares are as our DFT code divides it among the atoms, and another division would give other shares.", "caution": "Some of these results are doubtful; see the notes after them.", "zero_of_the_shifts": "The blank only adds HfO₂ to HfO₂, which should shift nothing, yet its vacuum step lies 0.41 ± 0.05 V from that of the stack with no layer, for an unknown cause. So the zero of these shifts is unsure by about that much, and those from the blank were mostly more negative than the measured ones.", "threshold_shift_of_all_cells_V": {"mean": -0.858, "standard_error": 0.08, "cells": 127, "mean_from_the_stack_with_no_layer": -0.445}, "r2SCAN": {"vacuum_step_hafnia_less_silica_eV": -1.203, "slab_gap_eV": 3.977, "highest_filled_state_shares": {"O": 0.94, "Si": 0.02, "Hf": 0.0, "Pr": 0.04}, "lowest_empty_state_shares": {"O": 0.48, "Si": 0.02, "Hf": 0.33, "Pr": 0.17}, "threshold_shift_V": 0.459, "largest_force_left_eV_per_angstrom": 0.136, "dopants": {"Pr": {"effective_coordination_number": 6.0, "oxygen_bond_angstrom": 2.438, "share_of_its_oxygens_on_Si": 0.45, "share_of_its_oxygens_on_Hf": 0.5}}, "Si_O_Si_bridges": 40, "oxygens_on_one_Si": 16, "O_O_bonds": 0}, "structure_from_the_learned_potentials": {"cell_angstrom": [10.5, 10.5, 31.0], "elements": "O O O Si O Si O Si O O O Si Si O Si O Si O O Si O O O Si Si O O O Si Si O Si O Si O Si O Si O Si O O Si O Si O O O O Si O O O O O O O O O O Si O Si O Si O O O O O Si O Hf Hf O Hf O O O O O O Hf O Hf Hf O Hf O Hf O O O O O Hf Hf Hf O O Hf O Hf O O O O Hf Hf O O O Hf O O O Hf O O Hf O O O Hf O O O O O O Hf O Hf O O O Hf O O Hf O O Hf O O Pr Pr Pr O O Pr Pr O O O O O O Pr O O O O O O Pr Pr O O Pr Pr O Pr Pr", "tags": "111010011010001111101001000000111001010101100100101101010011110010001110222112122122121111221112111212121121212122121122212221212111212212121221111111111111111111111111111111", "positions_angstrom": [[2.385, 6.052, 10.075], [6.207, 2.408, 16.235], [4.627, 0.583, 10.02], [3.048, 6.274, 8.575], [5.743, 7.659, 12.299], [3.704, 4.766, 6.11], [3.866, 1.414, 7.62], [5.315, 1.156, 11.413], [10.456, 9.436, 12.066], [5.513, 8.206, 5.495], [5.776, 6.086, 10.236], [8.765, 9.824, 6.428], [5.03, 0.634, 8.437], [2.208, 0.648, 5.671], [1.618, 9.473, 11.81], [6.195, 10.318, 11.928], [5.646, 7.288, 9.127], [10.384, 7.173, 10.751], [8.473, 1.656, 9.99], [8.962, 6.721, 6.619], [2.066, 7.893, 12.006], [8.94, 5.704, 7.898], [10.147, 10.12, 5.583], [4.972, 2.464, 17.304], [7.987, 1.631, 8.414], [7.657, 6.452, 5.648], [0.04, 3.918, 9.056], [5.44, 9.821, 7.545], [5.764, 9.775, 5.938], [8.961, 4.293, 8.695], [6.302, 2.444, 11.121], [6.538, 8.811, 11.434], [0.602, 1.405, 9.01], [3.611, 1.467, 6.02], [2.461, 5.691, 5.507], [9.127, 7.871, 15.15], [8.666, 0.412, 7.617], [7.871, 2.827, 10.982], [1.766, 6.825, 7.754], [0.708, 10.323, 9.142], [6.324, 6.992, 7.692], [8.149, 4.228, 10.13], [1.369, 6.569, 11.239], [6.371, 1.542, 8.487], [6.106, 6.777, 6.087], [8.139, 8.513, 11.47], [8.414, 3.063, 7.765], [5.112, 5.533, 5.684], [1.83, 9.919, 10.275], [1.471, 6.856, 6.144], [6.193, 8.622, 9.858], [9.847, 9.518, 9.59], [4.819, 0.511, 5.343], [4.481, 5.156, 12.515], [8.879, 8.308, 7.024], [1.035, 5.428, 12.31], [3.632, 4.993, 7.73], [3.628, 3.132, 5.697], [4.849, 1.067, 18.163], [8.219, 4.028, 15.228], [9.63, 8.616, 10.904], [8.015, 7.342, 14.133], [1.202, 9.896, 6.09], [1.726, 8.403, 5.61], [5.7, 6.01, 11.89], [1.096, 9.805, 7.694], [4.09, 7.516, 8.773], [7.354, 10.024, 5.611], [2.068, 10.313, 13.069], [2.39, 3.166, 10.096], [0.861, 2.752, 9.895], [10.402, 6.494, 5.877], [4.257, 9.424, 25.223], [9.514, 9.419, 25.235], [5.404, 0.671, 25.657], [3.498, 9.514, 21.529], [1.917, 4.19, 21.973], [0.478, 2.419, 23.838], [1.938, 0.636, 22.012], [5.73, 5.923, 23.838], [5.4, 4.174, 25.652], [1.402, 4.556, 17.474], [4.253, 5.921, 25.222], [8.26, 2.419, 23.652], [6.257, 0.552, 19.658], [1.595, 0.671, 24.12], [6.794, 2.495, 20.165], [0.633, 7.699, 20.236], [2.199, 2.253, 19.909], [8.52, 5.961, 21.488], [0.481, 9.421, 23.84], [8.255, 5.923, 23.651], [9.822, 6.138, 19.813], [9.494, 4.211, 21.618], [4.564, 5.93, 19.777], [1.59, 7.67, 24.116], [8.208, 2.611, 16.823], [3.253, 2.407, 21.594], [7.095, 7.687, 21.924], [2.964, 0.676, 25.596], [0.886, 0.623, 20.174], [0.157, 7.666, 25.65], [3.197, 5.964, 21.468], [5.4, 7.672, 25.654], [4.432, 7.686, 21.564], [7.436, 0.582, 21.824], [8.218, 0.672, 25.614], [5.812, 7.646, 19.95], [4.255, 2.421, 25.225], [4.538, 0.87, 21.376], [3.003, 5.918, 23.633], [0.5, 7.98, 18.174], [1.591, 4.169, 24.118], [3.009, 9.432, 23.635], [7.647, 0.946, 18.157], [5.735, 9.424, 23.843], [5.904, 4.361, 20.174], [3.354, 7.621, 16.177], [2.96, 4.172, 25.591], [9.512, 2.417, 25.235], [0.475, 5.918, 23.835], [7.147, 5.959, 19.93], [8.215, 7.672, 25.608], [6.845, 4.172, 24.134], [0.157, 4.168, 25.652], [1.982, 6.11, 19.889], [3.008, 2.419, 23.634], [5.226, 3.718, 18.348], [2.961, 7.673, 25.586], [9.169, 3.74, 18.092], [8.409, 9.232, 21.539], [9.884, 1.843, 20.64], [9.509, 5.917, 25.234], [7.036, 4.279, 21.994], [8.214, 4.17, 25.608], [8.264, 9.429, 23.652], [8.277, 2.554, 21.572], [0.161, 0.668, 25.655], [9.991, 9.597, 20.263], [6.85, 0.672, 24.137], [2.325, 10.34, 16.073], [5.734, 2.421, 23.844], [6.845, 7.672, 24.135], [1.897, 7.648, 21.98], [5.275, 5.348, 15.656], [3.309, 9.392, 17.86], [5.94, 7.372, 15.694], [1.447, 2.139, 16.442], [8.434, 2.882, 12.5], [9.677, 7.629, 21.798], [9.912, 5.908, 17.402], [10.114, 1.283, 13.363], [2.162, 9.384, 20.014], [4.815, 9.483, 19.842], [3.661, 2.938, 16.493], [5.425, 7.716, 17.942], [10.341, 6.741, 15.106], [0.742, 0.644, 18.212], [1.761, 8.587, 14.8], [9.537, 1.451, 16.002], [4.394, 4.065, 21.449], [8.368, 7.787, 16.627], [6.99, 5.296, 12.591], [4.391, 1.798, 12.555], [1.083, 2.671, 14.183], [5.935, 3.72, 14.143], [0.564, 4.026, 19.92], [0.406, 2.411, 11.442], [9.87, 9.31, 15.093], [2.581, 3.407, 12.298], [9.349, 9.856, 17.663], [7.339, 9.228, 19.776], [9.201, 5.19, 13.371], [3.533, 5.439, 17.492]]}, "structure_after_r2SCAN": {"cell_angstrom": [10.5, 10.5, 31.0], "elements": "O O O Si O Si O Si O O O Si Si O Si O Si O O Si O O O Si Si O O O Si Si O Si O Si O Si O Si O Si O O Si O Si O O O O Si O O O O O O O O O O Si O Si O Si O O O O O Si O Hf Hf O Hf O O O O O O Hf O Hf Hf O Hf O Hf O O O O O Hf Hf Hf O O Hf O Hf O O O O Hf Hf O O O Hf O O O Hf O O Hf O O O Hf O O O O O O Hf O Hf O O O Hf O O Hf O O Hf O O Pr Pr Pr O O Pr Pr O O O O O O Pr O O O O O O Pr Pr O O Pr Pr O Pr Pr", "tags": "111010011010001111101001000000111001010101100100101101010011110010001110222112122122121111221112111212121121212122121122212221212111212212121221111111111111111111111111111111", "positions_angstrom": [[2.437, 6.011, 10.063], [7.172, 2.535, 15.762], [4.657, 0.612, 10.034], [3.048, 6.274, 8.575], [5.913, 7.671, 12.334], [3.704, 4.766, 6.11], [3.866, 1.414, 7.62], [5.373, 1.17, 11.411], [10.574, 9.484, 11.977], [5.513, 8.206, 5.495], [5.883, 6.134, 10.213], [8.765, 9.824, 6.428], [5.03, 0.634, 8.437], [2.208, 0.648, 5.671], [1.729, 9.488, 11.712], [6.216, 10.329, 11.945], [5.652, 7.321, 9.116], [10.451, 7.17, 10.79], [8.499, 1.622, 9.984], [8.962, 6.721, 6.619], [2.206, 7.923, 11.914], [8.94, 5.704, 7.898], [10.147, 10.12, 5.583], [5.898, 2.551, 16.795], [7.987, 1.631, 8.414], [7.657, 6.452, 5.648], [0.04, 3.918, 9.056], [5.44, 9.821, 7.545], [5.764, 9.775, 5.938], [8.961, 4.293, 8.695], [6.404, 2.449, 11.178], [6.595, 8.851, 11.394], [0.55, 1.406, 8.976], [3.611, 1.467, 6.02], [2.461, 5.691, 5.507], [9.852, 7.974, 14.757], [8.666, 0.412, 7.617], [7.992, 2.796, 11.009], [1.766, 6.825, 7.754], [0.718, 10.339, 9.12], [6.324, 6.992, 7.692], [8.202, 4.205, 10.156], [1.464, 6.61, 11.215], [6.371, 1.542, 8.487], [6.106, 6.777, 6.087], [8.187, 8.605, 11.349], [8.414, 3.063, 7.765], [5.112, 5.533, 5.684], [1.902, 9.947, 10.182], [1.471, 6.856, 6.144], [6.144, 8.675, 9.851], [9.894, 9.482, 9.541], [4.819, 0.511, 5.343], [4.673, 5.134, 12.42], [8.879, 8.308, 7.024], [1.235, 5.424, 12.241], [3.632, 4.993, 7.73], [3.628, 3.132, 5.697], [5.81, 1.161, 17.644], [9.346, 4.425, 15.277], [9.702, 8.632, 10.884], [8.746, 7.459, 13.702], [1.202, 9.896, 6.09], [1.726, 8.403, 5.61], [5.892, 6.027, 11.857], [1.096, 9.805, 7.694], [4.09, 7.516, 8.773], [7.354, 10.024, 5.611], [2.249, 10.367, 12.904], [2.478, 3.116, 9.816], [0.929, 2.764, 9.793], [10.402, 6.494, 5.877], [5.37, 9.591, 24.569], [10.627, 9.586, 24.581], [6.517, 0.838, 25.003], [4.512, 9.61, 20.891], [2.992, 4.349, 21.327], [1.591, 2.586, 23.184], [3.028, 0.778, 21.363], [6.843, 6.09, 23.184], [6.513, 4.34, 24.998], [2.237, 4.585, 16.934], [5.366, 6.087, 24.568], [9.373, 2.586, 22.998], [7.251, 0.69, 19.214], [2.708, 0.838, 23.466], [7.782, 2.66, 19.598], [1.676, 7.823, 19.507], [3.257, 2.388, 19.23], [9.591, 6.108, 20.832], [1.594, 9.587, 23.186], [9.368, 6.089, 22.997], [10.889, 6.254, 19.184], [10.554, 4.374, 21.043], [5.615, 6.086, 19.145], [2.703, 7.836, 23.462], [9.114, 2.767, 16.535], [4.308, 2.557, 20.928], [8.184, 7.835, 21.294], [4.077, 0.842, 24.942], [1.932, 0.765, 19.521], [1.27, 7.832, 24.996], [4.265, 6.107, 20.815], [6.513, 7.838, 25.0], [5.505, 7.795, 20.968], [8.485, 0.73, 21.185], [9.331, 0.838, 24.96], [6.884, 7.778, 19.343], [5.368, 2.587, 24.571], [5.601, 1.047, 20.752], [4.116, 6.084, 22.98], [1.441, 8.111, 17.471], [2.704, 4.336, 23.464], [4.122, 9.598, 22.981], [8.564, 1.087, 17.705], [6.848, 9.591, 23.189], [6.951, 4.518, 19.553], [4.265, 7.664, 15.738], [4.073, 4.339, 24.937], [10.625, 2.583, 24.581], [1.588, 6.085, 23.181], [8.21, 6.114, 19.26], [9.328, 7.838, 24.954], [7.958, 4.338, 23.48], [1.27, 4.335, 24.999], [3.05, 6.248, 19.213], [4.12, 2.585, 22.98], [6.071, 3.804, 17.833], [4.074, 7.84, 24.932], [10.034, 3.796, 17.932], [9.499, 9.369, 20.904], [11.002, 1.966, 20.181], [10.622, 6.084, 24.58], [8.103, 4.477, 21.347], [9.327, 4.337, 24.954], [9.377, 9.595, 22.998], [9.349, 2.734, 20.919], [1.274, 0.835, 25.001], [11.059, 9.727, 19.63], [7.962, 0.839, 23.484], [3.244, 10.475, 15.688], [6.847, 2.588, 23.19], [7.958, 7.839, 23.481], [2.985, 7.852, 21.298], [6.012, 5.33, 15.274], [4.523, 9.527, 17.293], [6.738, 7.356, 15.134], [2.377, 2.22, 15.956], [8.541, 2.856, 12.538], [10.762, 7.771, 21.133], [10.658, 5.876, 16.838], [10.592, 1.275, 13.294], [3.225, 9.536, 19.297], [5.892, 9.606, 19.334], [4.642, 2.944, 15.842], [6.416, 7.96, 17.368], [11.091, 6.905, 14.654], [1.481, 0.897, 17.65], [2.447, 8.641, 14.678], [10.334, 1.595, 15.606], [5.454, 4.225, 20.831], [9.113, 7.812, 16.217], [7.209, 5.368, 12.529], [4.496, 1.867, 12.557], [1.685, 2.747, 13.857], [6.15, 3.552, 13.788], [1.596, 4.136, 19.322], [0.525, 2.552, 11.356], [10.509, 9.464, 14.761], [2.804, 3.55, 11.999], [10.18, 9.947, 17.206], [8.418, 9.353, 19.161], [9.559, 5.201, 13.154], [4.375, 5.548, 17.005]]}, "notes_on_the_results": {"known_limit": "Where our DFT code holds a lanthanide's 4f shell in the core, it uses pslibrary's PAW files with an added f projector. That projector was set by agreement with VASP, so a repeat in VASP isn't wholly independent. "}, "run_times": ["melt and quench of 2 cells with the learned potential PET-MAD, 64 runs (174 atoms): 2,315 to 6,805 s each on 4 vCPUs (AMD EPYC, Intel Xeon).", "r²SCAN relaxation in our DFT code, 128 runs (174 atoms): 188 to 1,014 s each on 16 vCPUs (AMD EPYC, Intel Xeon).", "HSE06 single point in our DFT code, 4 runs (174 atoms): 614 to 946 s each on 16 vCPUs (AMD EPYC, Intel Xeon)."]}